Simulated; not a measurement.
{"formula": "NaNpS2", "space_group": "I4_1/amd", "property": "refractive index and optical absorption", "method": {"name": "r²SCAN by independent particles, moved to HSE06's gap, without excitons, local fields, phonons or spin–orbit coupling", "program": "dft", "known_error": "In our test on PbTe, whose gap spin–orbit coupling nearly closes, this method falsely made it a solar cell of 28% efficiency."}, "notes": ["Spin–orbit coupling, which is left out, splits a partly filled f shell, and may change the gap and this spectrum markedly.", "The onsets share the error of HSE06's gap. We have no test on such magnets, and in our tests on four magnetic dioxides of actinides HSE06 missed the measured gap by 0.3 eV on average.", "The remaining notes are on the crystal's structure and ground state.", "A partly filled 5f shell has several states in r²SCAN, and a calculation can end in one that is up to 0.1 eV per atom above the lowest, with another gap and another ranking of the magnetic orders.", "The ground state's moments on neptunium are the spins alone, without the orbital moments that spin–orbit coupling brings. The real moments on neptunium, and their order, may be quite different, or they may vanish.", "r²SCAN puts the filled 5f levels of neptunium too high and the empty ones too low, so the real gap may be much wider than r²SCAN's.", "The ground state's two gaps alone don't show whether spin–orbit coupling has inverted the bands.", "With spin–orbit coupling a gap in r²SCAN is usually too narrow, unless the bands are inverted, so it needn't be nearer the real one than the gap without.", "r²SCAN can choose the wrong magnetic order, or give one to a crystal that really has none."], "caution": "Some of these results are doubtful; see the notes after them.", "values": {"refractive_index_at_long_wavelengths": 2.6, "electronic_permittivity": 6.75, "refractive_index_at_589_nm": 2.39, "refractive_index_at_589_nm_by_polarisation": {"across c": 2.13, "along c": 2.89}, "birefringence_at_long_wavelengths": 0.334, "birefringence_at_589_nm": 0.76, "abbe_number": null, "onset_of_direct_absorption_at_1_per_μm_eV": 1.37, "onset_above_band_gap_eV": 0.15, "onset_of_direct_absorption_at_10_per_μm_eV": 1.56, "direct_absorption_at_589_nm_per_μm": 17, "efficiency_of_an_ideal_solar_cell_0.5_μm_thick_by_direct_absorption_percent": 28.6}, "structure": {"origin_choice": 2, "cell": {"a": 5.67, "c": 11.869}, "sites": [["Na", "4a", 0, 0.75, 0.125], ["Np", "4b", 0, 0.25, 0.375], ["S", "8e", 0, 0.25, 0.1383]], "relaxed_in": "r²SCAN", "starting_structure": "a calculated one from the Alexandria database"}, "ground_state": {"method": "r²SCAN", "program": "dft", "energy_above_hull_meV_per_atom": 7, "magnetic_order": "ferromagnetic", "kind_of_order_is_decided_in_this_method": false}, "notes_on_the_results": {"notes": ["Spin–orbit coupling takes much of r²SCAN's gap, so this spectrum, which lacks it, may be far from the real one.", "Every transition is moved up by 0.77 eV, which makes the least direct gap 1.22 eV, as in HSE06. That is also its band gap.", "The transition across r²SCAN's least direct gap, at Γ, is forbidden or nearly so: its Kane energy 2|p|²/m is under 0.01 eV. The first transition at that point whose mean Kane energy is 1 eV or more lies 2.05 eV higher.", "Some polarisation reaches 1 per μm at 1.34 eV, and at 1.68 eV all of them do, a spread of 0.34 eV. By axis, it is first reached at 1.35 eV across c and 1.68 eV along c.", "Up to 8 eV, the mean ε₂, smoothed by 0.1 eV, has peaks of 5.4 at 1.8 eV and 6.4 at 7.0 eV.", "Light of 589 nm lies above the direct gap, so the index there is the real part of a complex one, which we haven't tested and which can change fast with the wavelength. The mean index doesn't rise from 656 nm to 486, where it is 2.40 and 2.20, so it has no Abbe number.", "Sunlight (AM1.5G) offers 39.2 mA/cm² above the band gap of 1.22 eV, of which a film 500 nm thick on a mirror, with no reflection at its front, absorbs 33.8. With only the radiative loss of a perfect absorber with that gap, a film's efficiency would be 28.6%. That is as uncertain as the absorption near the edge.", "The shift exceeds the gap that it corrects, so the strength of the absorption near the edge is uncertain. Where that absorption is strong, the index is uncertain too, even at long wavelengths. In a magnet one shift for all transitions is crude, and those within an ion's own shell, which colour many such crystals, are missing. With Np, spin–orbit coupling could lower the edge by anything from almost nothing to about 1.2 eV, and no value from this spectrum is corrected for that. If p, d or f levels of Np form a band edge, spin–orbit coupling mixes them, which can brighten a weak or forbidden transition, though not one that parity forbids, and can shrink the spread between polarisations. r²SCAN misplaces the f levels of Np, so the transitions from or to them are unreliable.", "The order of its spins splits polarisations that the given structure makes alike, so the spread of the onsets is unsure, and the birefringence may owe something to that order.", "The remaining notes are on the crystal's structure and ground state.", "The crystal lies 7 meV per atom above another structure of this formula, one from OQMD in space group R-3m.", "The gap depends on the magnetic order: on the k-points of the final runs in r²SCAN, an order with opposed spins at +16.7 meV per Np has a gap about 0.6 eV wider than the given order's."]}, "run_times": {"this_property": ["HSE06 single point with band energies, 2 runs (8 atoms, 45 k-points, bands at 4 k-points, spin-polarised): 2.6 to 4.2 min each on 16 vCPUs.", "PBEsol+U single point, 3 runs (8 atoms, 18 k-points, spin-polarised): 9 to 92 s each on 4 vCPUs (Intel Xeon), summing to 2.0 min.", "PBEsol+U search for the lowest filling of the orbitals (8 atoms, 18 k-points, spin-polarised, light settings): 48 s on 4 vCPUs (Intel Xeon).", "r²SCAN single point with independent-particle optics, 2 runs (8 atoms, 200 k-points, spin-polarised): 51 s (1 k-point for the optics, 35 empty bands) and 6.2 min (60 empty bands, k·p interpolation between the k-points) on 16 vCPUs (Intel Xeon).", "Together these used 3.9 vCPU-hours."]}}